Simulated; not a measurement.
{"formula": "Cu2MgSnTe4", "space_group": "I-4", "property": "point defect", "of": {"defect": "Sn on Mg's site"}, "method": {"name": "HSE06 supercell at one k-point, with the atoms held where r²SCAN+rVV10 left them after a search in PBEsol, and corrected for its size", "program": "VASP 6.6.1, with our DFT code for the band gap and the permittivities, our DFT code for the step to the valence-band top, and pydefect 0.10.1 for the correction", "known_error": "This sort of defect wasn't checked systematically, but donors' levels deeper than 0.1 eV were 0.3 eV from measured ones on average, and anion vacancies' 0.5 eV. Any check of this hybrid's levels against measurement, here or in the notes, used r²SCAN's step from the supercell's highest filled level to the valence-band top. None was repeated with the hybrid's own step, which is used here. That step is calculated in our DFT code, and is taken to be the same in VASP."}, "notes": ["Charges from +2 to 0 were calculated, in a supercell of 48 atoms whose images lie 11.6 Å apart. There, at one mean-value k-point, away from Γ, VASP relaxed nine defect structures with PBEsol, and then, with r²SCAN+rVV10, the best at each charge that the defect held. A relaxation stops, often at its first step in the second functional, once it is predicted to gain under 4 meV more in the first or 8 meV in the second, and that gain is counted. One that runs out of steps may have up to 50 meV left. The size correction (after Kumagai and Oba) uses a static permittivity of 11.8 to 12.0 by axis, from our DFT code's perturbation theory with r²SCAN. That functional gives this crystal a direct gap of only 0.30 eV, so the permittivity is a rough one, from a coarse k-mesh that avoids the points of high symmetry.", "Only the nearest neighbours are listed, so longer bonds may be left out.", "The remaining notes are on the crystal's structure and ground state.", "The ground state's two gaps alone don't show whether spin–orbit coupling has inverted the bands.", "r²SCAN+rVV10 puts Cu's and Ag's filled d levels too high, so such a compound's gap is typically 0.6 to 1.1 eV too narrow, and can close.", "With spin–orbit coupling a gap in r²SCAN+rVV10 is usually too narrow, unless the bands are inverted, so it needn't be nearer the real one than the gap without."], "caution": "Some of these results are doubtful; see the notes after them.", "structure": {"cell": {"a": 6.178, "c": 12.358}, "sites": [["Cu", "2a", 0, 0, 0], ["Cu", "2c", 0, 0.5, 0.25], ["Mg", "2b", 0, 0, 0.5], ["Sn", "2d", 0, 0.5, 0.75], ["Te", "8g", 0.2196, 0.2509, 0.1233]], "relaxed_in": "r²SCAN+rVV10", "starting_structure": "a calculated one from the Open Quantum Materials Database"}, "values": {"host_band_gap_eV": 0.71, "stable_charges": [2, 1, 0], "further_charges_may_be_stable": true, "transition_levels": [{"charges": "+2/+1", "above_valence_band_eV": 0.34, "below_conduction_band_eV": 0.38}, {"charges": "+1/0", "above_valence_band_eV": 0.63, "below_conduction_band_eV": 0.08}]}, "ground_state": {"method": "r²SCAN+rVV10", "program": "our DFT code", "energy_above_hull_meV_per_atom": 30, "magnetic_order": "none"}, "notes_on_the_results": {"notes": ["VASP then ran HSE06 on three of the defect's structures and on the perfect cell, with the atoms held. Those are the states that were stable in r²SCAN or might become so, and the hybrid hasn't tested any other charge. The valence-band top is the perfect cell's highest level, moved by HSE06's own step from its k-point to the true top, and the gap of 0.7 eV is HSE06's by our DFT code. These values leave out spin–orbit coupling, which narrows the ground state's gap by 0.15 eV. The step from the perfect cell's highest filled level to the valence-band top is 0.36 eV, by two HSE06 runs in our DFT code on r²SCAN+rVV10's structures: the perfect supercell at its one k-point, and the crystal's own cell on a k-mesh. Having only one k-point shifts that level, usually downwards through the exact exchange, and counting the step from it cancels that error.", "As the Fermi level rises through the gap, the defect's charge goes from +2 to +1, then 0. (+2/+1) lies 0.34 eV above the valence-band top and 0.38 eV below the conduction-band bottom. (+1/0) lies 0.63 eV above the valence-band top and 0.08 eV below the conduction-band bottom. No negative state was found to be stable in the gap.", "Counting from the valence-band top, the study from r²SCAN+rVV10's energies, in the same gap, has (+2/+1) at 0.35 eV; (+1/0) at 0.67 eV.", "At a charge of +2, it has 4 Te at 2.83 Å, where Mg had 4 Te at 2.77 Å. At a charge of +1, with one unpaired electron and 77% of the atoms' spin on one Sn and four Te, it has 4 Te at 2.92 Å, where Mg had 4 Te at 2.77 Å. At a charge of 0, it has 4 Te at 2.99 Å, where Mg had 4 Te at 2.77 Å.", "No run was made at a negative charge, since the search stops where PBEsol shows no level of the defect's own for more electrons, so such a state isn't ruled out. Not every starting structure settled in the search for a distortion that traps an electron at a charge of +2, so a lower state at a charge of +1 may have been missed."]}, "run_times": {"this_property": ["Our DFT code, r²SCAN single point, 2 runs (8 atoms): 8 s (36 k-points) and 13 s (144 k-points) on 4 vCPUs (AMD EPYC).", "Our DFT code, r²SCAN single point with band energies, 3 runs (8 atoms, 5×5×5 k-mesh): from 11 s (bands at 3 k-points) to 29 s (bands at 80 k-points) on 4 vCPUs (AMD EPYC), summing to 53 s.", "Our DFT code, HSE06 single point with band energies, 2 runs (8 atoms, 75 k-points): 70 s (bands at 3 k-points) and 91 s (bands at 2 k-points) on 16 vCPUs.", "Our DFT code, HSE06 single point (8 atoms, 75 k-points): 54 s on 16 vCPUs (Intel Xeon).", "Our DFT code, r²SCAN single point with band energies (8 atoms, 75 k-points, bands at 4 k-points): 14 s on 4 vCPUs (Intel Xeon).", "Our DFT code, r²SCAN DFPT permittivity and Born charges with their ground state (8 atoms, 32 k-points): 14 min on 4 vCPUs (Intel Xeon).", "Our DFT code, r²SCAN DFPT Γ-point phonons with their ground state (8 atoms, 32 k-points): 14 min on 16 vCPUs (Intel Xeon).", "pydefect, finite-size charge corrections, 9 runs: 2 s each on 4 vCPUs, summing to 18 s.", "Our DFT code, HSE06 single point of the perfect supercell for the step to the valence-band top (48 atoms, 1 k-point): 11 s on 16 vCPUs (Intel Xeon).", "Our DFT code, HSE06 single point with band edges for the step to the valence-band top (8 atoms, 100 k-points): 23 s on 16 vCPUs (Intel Xeon).", "Its runs, timed or not, include those on the perfect crystal, and the semilocal search for the defect's structures."]}}